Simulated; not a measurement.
{"series": "Ions by the loss of OH from Sn(OH)ₙ, in the gas", "what_changes": "the number of OH ligands, n", "about": "These values are gathered from the members' own records, and the series may have further members that aren't given here. A pair of members is compared in the methods that have both. The methods disagree on it if two put it in opposite orders, each by more than any stated margin, and it's otherwise too close to tell if one is within that margin. Signs are counted likewise. A percentage is null where the mean size is within the margin. Agreement between methods doesn't show that they're right.", "quantities": [{"quantity": "the threshold at 0 K of dissociative attachment, with the electron on what is lost, in eV", "methods_and_checks": ["A threshold is the least energy that an electron has to bring for the parts at rest, with no barrier or resonance calculated, and a negative one means that the step gives out energy. Single points in PySCF, in a triple-zeta basis with diffuse functions (quadruple zeta for CCSD(T)), on ωB97X-D3(BJ) structures, with a shared spin–orbit shift and, unless the value is vertical, zero-point energy. A member may never have been made. Each ion has the lowest form that any start reached. Other isomers weren't searched for, and may lie lower. Thresholds of attachment aren't checked against measurements."], "members": [{"member": "e⁻ + Sn(OH) → Sn + OH⁻", "note": "One determinant may give only part of the spin–orbit lowering of the free Sn, so thresholds that produce it may be too high.", "ωB97M-V": 2.01, "PBE0-D3(BJ)": 2.05, "r²SCAN-D4": 2.11, "B2GP-PLYP-D3(BJ)": 1.99, "CCSD(T)": 1.94}, {"member": "e⁻ + Sn(OH)2 → Sn(OH) + OH⁻", "ωB97M-V": 2.38, "PBE0-D3(BJ)": 2.4, "r²SCAN-D4": 2.43, "B2GP-PLYP-D3(BJ)": 2.36, "CCSD(T)": 2.37}, {"member": "e⁻ + Sn(OH)3 → Sn(OH)2 + OH⁻", "ωB97M-V": 0.06, "PBE0-D3(BJ)": 0.2, "r²SCAN-D4": 0.26, "B2GP-PLYP-D3(BJ)": -0.04, "CCSD(T)": -0.01}, {"member": "e⁻ + Sn(OH)4 → Sn(OH)3 + OH⁻", "ωB97M-V": 2.04, "PBE0-D3(BJ)": 2.02, "r²SCAN-D4": 1.95, "B2GP-PLYP-D3(BJ)": 2.0, "CCSD(T)": 2.11}], "agreement": {"margin": 0.05, "all methods": {"on_each_member's_sign": {"agree": 3, "disagree": 0, "too_close_to_tell": 1}, "on_each_pair's_order": {"agree": 5, "disagree": 1}}, "PBE0-D3(BJ) against ωB97M-V": {"on_each_member's_sign": {"agree": 4, "disagree": 0}, "on_each_pair's_order": {"agree": 5, "disagree": 0, "too_close_to_tell": 1}, "mean_difference": 0.045, "mean_absolute_difference_as_percent_of_the_mean_size": 3.4, "mean_absolute_difference_in_changes_between_members_as_percent_of_their_mean_size": 7.2}, "r²SCAN-D4 against ωB97M-V": {"on_each_member's_sign": {"agree": 4, "disagree": 0}, "on_each_pair's_order": {"agree": 5, "disagree": 0, "too_close_to_tell": 1}, "mean_difference": 0.065, "mean_absolute_difference_as_percent_of_the_mean_size": 6.8, "mean_absolute_difference_in_changes_between_members_as_percent_of_their_mean_size": 13.2}, "B2GP-PLYP-D3(BJ) against ωB97M-V": {"on_each_member's_sign": {"agree": 3, "disagree": 0, "too_close_to_tell": 1}, "on_each_pair's_order": {"agree": 5, "disagree": 0, "too_close_to_tell": 1}, "mean_difference": -0.045, "mean_absolute_difference_as_percent_of_the_mean_size": 2.8, "mean_absolute_difference_in_changes_between_members_as_percent_of_their_mean_size": 3.7}, "CCSD(T) against ωB97M-V": {"on_each_member's_sign": {"agree": 3, "disagree": 0, "too_close_to_tell": 1}, "on_each_pair's_order": {"agree": 5, "disagree": 0, "too_close_to_tell": 1}, "mean_difference": -0.02, "mean_absolute_difference_as_percent_of_the_mean_size": 3.4, "mean_absolute_difference_in_changes_between_members_as_percent_of_their_mean_size": 6.9}}}, {"quantity": "the threshold at 0 K of dissociative ionisation, in eV", "methods_and_checks": ["A threshold is the least energy that an electron has to bring for the parts at rest, with no barrier or resonance calculated, and a negative one means that the step gives out energy. Single points in PySCF, in a triple-zeta basis with diffuse functions (quadruple zeta for CCSD(T)), on ωB97X-D3(BJ) structures, with a shared spin–orbit shift and, unless the value is vertical, zero-point energy. A member may never have been made. Each ion has the lowest form that any start reached. Other isomers weren't searched for, and may lie lower. The check that follows covers only the members that are marked as within it. On 16 measured thresholds of dissociative ionisation (of halomethanes, three hydrides and three carbonyls), ωB97M-V is off by a mean of 0.25 eV (2.1%), which passes the limit of 3% that was set beforehand, as do its trends."], "members": [{"member": "e⁻ + Sn(OH) → Sn⁺ + OH + 2 e⁻", "ωB97M-V": 10.75, "PBE0-D3(BJ)": 10.79, "r²SCAN-D4": 10.97, "B2GP-PLYP-D3(BJ)": 10.79, "CCSD(T)": 10.85}, {"member": "e⁻ + Sn(OH)2 → Sn(OH)⁺ + OH + 2 e⁻", "ωB97M-V": 10.76, "PBE0-D3(BJ)": 10.72, "r²SCAN-D4": 10.84, "B2GP-PLYP-D3(BJ)": 10.76, "CCSD(T)": 10.86}, {"member": "e⁻ + Sn(OH)3 → Sn(OH)2⁺ + OH + 2 e⁻", "ωB97M-V": 11.24, "PBE0-D3(BJ)": 11.1, "r²SCAN-D4": 11.14, "B2GP-PLYP-D3(BJ)": 11.2, "CCSD(T)": 11.34}, {"member": "e⁻ + Sn(OH)4 → Sn(OH)3⁺ + OH + 2 e⁻", "ωB97M-V": 11.81, "PBE0-D3(BJ)": 11.66, "r²SCAN-D4": 11.71, "B2GP-PLYP-D3(BJ)": 11.78, "CCSD(T)": 11.91}], "agreement": {"margin": 0.05, "all methods": {"on_each_member's_sign": {"agree": 4, "disagree": 0}, "on_each_pair's_order": {"agree": 5, "disagree": 0, "too_close_to_tell": 1}}, "PBE0-D3(BJ) against ωB97M-V": {"on_each_member's_sign": {"agree": 4, "disagree": 0}, "on_each_pair's_order": {"agree": 5, "disagree": 0, "too_close_to_tell": 1}, "mean_difference": -0.0725, "mean_absolute_difference_as_percent_of_the_mean_size": 0.8, "mean_absolute_difference_in_changes_between_members_as_percent_of_their_mean_size": 18.3}, "r²SCAN-D4 against ωB97M-V": {"on_each_member's_sign": {"agree": 4, "disagree": 0}, "on_each_pair's_order": {"agree": 5, "disagree": 0, "too_close_to_tell": 1}, "mean_difference": 0.025, "mean_absolute_difference_as_percent_of_the_mean_size": 1.1, "mean_absolute_difference_in_changes_between_members_as_percent_of_their_mean_size": 31.1}, "B2GP-PLYP-D3(BJ) against ωB97M-V": {"on_each_member's_sign": {"agree": 4, "disagree": 0}, "on_each_pair's_order": {"agree": 5, "disagree": 0, "too_close_to_tell": 1}, "mean_difference": -0.0075, "mean_absolute_difference_as_percent_of_the_mean_size": 0.2, "mean_absolute_difference_in_changes_between_members_as_percent_of_their_mean_size": 7.4}, "CCSD(T) against ωB97M-V": {"on_each_member's_sign": {"agree": 4, "disagree": 0}, "on_each_pair's_order": {"agree": 5, "disagree": 0, "too_close_to_tell": 1}, "mean_difference": 0.1, "mean_absolute_difference_as_percent_of_the_mean_size": 0.9, "mean_absolute_difference_in_changes_between_members_as_percent_of_their_mean_size": 0.0}}}, {"quantity": "the threshold at 0 K of dissociative attachment, with the electron on what remains, in eV", "methods_and_checks": ["A threshold is the least energy that an electron has to bring for the parts at rest, with no barrier or resonance calculated, and a negative one means that the step gives out energy. Single points in PySCF, in a triple-zeta basis with diffuse functions (quadruple zeta for CCSD(T)), on ωB97X-D3(BJ) structures, with a shared spin–orbit shift and, unless the value is vertical, zero-point energy. A member may never have been made. Each ion has the lowest form that any start reached. Other isomers weren't searched for, and may lie lower. Thresholds of attachment aren't checked against measurements."], "members": [{"member": "e⁻ + Sn(OH) → Sn⁻ + OH", "ωB97M-V": 2.6, "PBE0-D3(BJ)": 2.38, "r²SCAN-D4": 2.36, "B2GP-PLYP-D3(BJ)": 2.61, "CCSD(T)": 2.48}, {"member": "e⁻ + Sn(OH)2 → Sn(OH)⁻ + OH", "ωB97M-V": 3.29, "PBE0-D3(BJ)": 3.08, "r²SCAN-D4": 3.08, "B2GP-PLYP-D3(BJ)": 3.31, "CCSD(T)": 3.28}, {"member": "e⁻ + Sn(OH)3 → Sn(OH)2⁻ + OH", "ωB97M-V": 1.25, "PBE0-D3(BJ)": 1.21, "r²SCAN-D4": 1.27, "B2GP-PLYP-D3(BJ)": 1.22, "CCSD(T)": 1.25}, {"member": "e⁻ + Sn(OH)4 → Sn(OH)3⁻ + OH", "ωB97M-V": 0.74, "PBE0-D3(BJ)": 0.73, "r²SCAN-D4": 0.72, "B2GP-PLYP-D3(BJ)": 0.72, "CCSD(T)": 0.84}], "agreement": {"margin": 0.05, "all methods": {"on_each_member's_sign": {"agree": 4, "disagree": 0}, "on_each_pair's_order": {"agree": 6, "disagree": 0}}, "PBE0-D3(BJ) against ωB97M-V": {"on_each_member's_sign": {"agree": 4, "disagree": 0}, "on_each_pair's_order": {"agree": 6, "disagree": 0}, "mean_difference": -0.12, "mean_absolute_difference_as_percent_of_the_mean_size": 6.1, "mean_absolute_difference_in_changes_between_members_as_percent_of_their_mean_size": 8.9}, "r²SCAN-D4 against ωB97M-V": {"on_each_member's_sign": {"agree": 4, "disagree": 0}, "on_each_pair's_order": {"agree": 6, "disagree": 0}, "mean_difference": -0.113, "mean_absolute_difference_as_percent_of_the_mean_size": 6.2, "mean_absolute_difference_in_changes_between_members_as_percent_of_their_mean_size": 10.8}, "B2GP-PLYP-D3(BJ) against ωB97M-V": {"on_each_member's_sign": {"agree": 4, "disagree": 0}, "on_each_pair's_order": {"agree": 6, "disagree": 0}, "mean_difference": -0.005, "mean_absolute_difference_as_percent_of_the_mean_size": 1.0, "mean_absolute_difference_in_changes_between_members_as_percent_of_their_mean_size": 2.0}, "CCSD(T) against ωB97M-V": {"on_each_member's_sign": {"agree": 4, "disagree": 0}, "on_each_pair's_order": {"agree": 6, "disagree": 0}, "mean_difference": -0.0075, "mean_absolute_difference_as_percent_of_the_mean_size": 2.9, "mean_absolute_difference_in_changes_between_members_as_percent_of_their_mean_size": 7.4}}}]}